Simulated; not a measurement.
{"property": "capture of carriers at a defect's level", "host": "β-Si₃N₄", "formula": "Si3N4", "space_group": "P6_3/m", "defect": "an interstitial Si", "symbol": "Si_i", "level": "(-3/-4)", "method": "Every value is calculated by DFT, and not measured, in our plane-wave PAW DFT code. Each is under its method's name: the screened hybrid HSE06; DD-r²SCAN, which is r²SCAN with a share of 1/ε∞ = 0.248 of unscreened exact exchange; the middle-range hybrid HISS; or plain r²SCAN, whose gap is too narrow. The cell has 168 sites, on r²SCAN's lattice, with one mean-value k-point and smooth cutoffs centred on 480 eV (HSE06 and HISS) and 510 eV (DD-r²SCAN and r²SCAN). Each charge's start came from a search of many sites, shapes and spins in r²SCAN and HSE06. HSE06 relaxed those starts. To find two states that a downhill path joins, one charge's structure is then given the other charge and relaxed. Each method relaxed both states at those spins, and followed each along the line through the minima, with closed shells kept unpolarised. Lower electronic states were searched for at both minima's structures, and not at the other points. The points take a looser SCF tolerance than the default, which moved a test's energy by under 0.2 meV. Where the carrier leaves its orbital on the defect, the difference of the two curves is extended as a straight line. Levels have Kumagai and Oba's correction (Phys. Rev. B 89, 195205), and count from that method's own band edges. The ions beyond the cell are added, as a second vibration that a point charge displaces, to the relaxation energies, Huang–Rhys factors, light, barriers and cross-sections. Cross-sections follow Alkauskas, Yan and Van de Walle (Phys. Rev. B 90, 075202), on each method's anharmonic curves. All take HSE06's electron–phonon coupling with the bands within 26 meV of the edge, uncorrected for the cell's charge, and a point charge's Sommerfeld factor at HSE06's harmonic mean mass. That analysis is by our own code. There is no spin–orbit coupling, dispersion term, vibrational entropy or narrowing of the gap by vibrations.", "lab_check": {"result": "This kind missed most of the marks that were set before it was compared with measurements. Only its levels passed. The figures are HSE06's, mostly for Si, Ge and GaN, and no gate oxide or silicon nitride was checked.", "levels": "Passed in HSE06 and DD-r²SCAN, and missed in the other two. 55 of 57 were found, and missed by 0.13 eV on average (10% of the gap), and by up to 0.67. DD-r²SCAN's missed by 0.13, HISS's by 0.18 and r²SCAN's by 0.28. Differences within a host missed by 0.14 eV, which is 90% of their mean size, though those over 0.2 eV had the right sign in 93% of pairs. The only three in oxides (Ga₂O₃ and ZnO) were all about 0.4 eV too shallow (34 to 71% of their depth). HSE06's gaps of GaN and AlN are 8% too narrow, and the other hybrids' 5 to 16% too wide. Oxides' gaps may be further off.", "relaxation_energies": "Missed. 20 were too large by 0.17 eV on average (53% of the measured mean), as an offset and not a factor, and the other hybrids' were larger still. In GaN about 0.07 eV of that comes from how the measured ones are defined. Changes within a host were good to 28%, and those over 0.1 eV had the right sign in 96% of pairs. Ten phonon energies were 37% too low, largely as they leave out the ions beyond the cell.", "light": "Missed. All 16 energies were too low, by 0.45 eV on average (17%; DD-r²SCAN's missed by 12% and HISS's by 11%) and by up to 1.3 in ZnO, though changes over 0.2 eV within a host all had the right sign. Ten widths in GaN were within 11% on average, but their order was unreliable.", "cross_sections": "Missed badly. 30 of 44 got a value. The 16 that release under three times their relaxation energy were off by a median factor of 10, and by up to 10⁵. The other 14 were off by a median factor of about 6,000, and by up to 10¹⁰ or more, nearly all too low, as were all 7 at attractive centres.", "barriers": "Missed. The cross-sections' own had a value for only 11, which missed by 0.02 eV on average, or as much as their size. Of the 16 classical barriers on the curves, 8 were under 0.1 eV, and the rest were 0.12 to 2.3 eV. So a high barrier or a small cross-section here doesn't show that the real capture is slow."}, "known_error": "A random sample, of 69 levels of 25 defects, was repeated in HSE06 in a cell about twice as large, at one k-point. In gaps over 2 eV the levels moved by 0.3% of the gap on average, the relaxation energies by 1.5% of their mean and the barriers by 5% of theirs. In narrower gaps those were 1.3%, 7% and 27%, the last mostly in a few cases. Cross-sections typically moved under twofold, but at worst by over 10⁵ (in Ge). By the later, fuller set of those repeats, about one in nine distances between the minima, and one in seven Huang–Rhys factors, moved by 10% or more. Searching 26 crossings in all coordinates changed their barriers by about 20% of their mean, and lowered 5 by over 0.1 eV. In a small cell, VASP's HSE06 repeated 172 sums of the two relaxation energies to 0.3% of their mean in the wider gaps, and to 0.5% in the narrower. In one more it ended in another electronic state, and was 55% higher. A barrier that rests on an extended curve is rough. Searching 47 defects again, with three times the random moves, found a state that was over 0.1 eV lower at 5 of their 154 stable charges (3%), all in oxides.", "definitions": "Q is the mass-weighted distance along the straight line from the higher charge's minimum (x = 0) to the lower's (x = 1). A charge's relaxation energy is its energy at the other's structure above its own minimum. Its phonon energy is from the cell's curvature along Q about that minimum, and its Huang–Rhys factor counts the phonons in its relaxation. A barrier on the curves is the least classical energy at which the two states meet, with the carrier at its band's edge. Tunnelling or a crossing off the line can make a real activation energy far lower, and a repulsive centre's field adds to it. Marcus's is (released − λ)²/4λ, for the mean relaxation energy λ, where the two are within twofold. A capture is inverted if it releases more than the final charge's relaxation energy. Light's energies are vertical ones, between the level and that band's edge. They're given where they lie in the gap and both charges keep the carrier on the defect, and don't show that it glows. A width is at half height, for a Gaussian. It takes one vibration along the line for all those in the cell, and so is narrower than they would give wherever soft and stiff ones both take part. A cross-section is for direct capture by many phonons alone, into one final structure, and is the coefficient over √(3kT/m), with the density-of-states mass. It leaves out capture through excited or hydrogen-like states, other vibrations, Auger capture and light, so a real one can be far larger. The carrier is taken to be in its band, though many oxides trap holes by themselves. A host's atom between the sites, with an empty site beside it, has sometimes just swung aside by about 1 Å, with its bonds whole. A small v is a vacancy.", "notes_with_values_in_HSE06_unless_they_name_another_method": ["Some of these results are doubtful; see the notes after them."], "band_gap_eV": {"HSE06": 5.77, "DD-r²SCAN": 6.95, "HISS": 6.62, "r²SCAN": 4.99}, "level_above_valence_band_eV": {"HSE06": 4.96, "DD-r²SCAN": 5.65, "HISS": 5.65, "r²SCAN": 4.35}, "distance_between_the_minima_u½Å": {"HSE06": 1.88, "DD-r²SCAN": 1.88, "HISS": 1.93, "r²SCAN": 1.83}, "longest_move_of_an_atom_Å": {"HSE06": 0.2, "DD-r²SCAN": 0.2, "HISS": 0.21, "r²SCAN": 0.19}, "part_of_each_relaxation_energy_from_ions_beyond_the_cell_eV": 0.21, "states": [{"charge": -3, "net_spin_μB": 1, "structure_in_HSE06": "One Si lies between the sites, with 4 Si at 2.29 to 2.65 Å and 7 N at 2.64 to 2.91 Å. Of the host's other atoms, these have drawn together: Si–N from 3.11 to 1.88 Å.", "relaxation_energy_eV": {"HSE06": 1.05, "DD-r²SCAN": 1.11, "HISS": 1.16, "r²SCAN": 1.0}, "phonon_energy_meV": {"HSE06": 45, "DD-r²SCAN": 46, "HISS": 46, "r²SCAN": 44}, "Huang_Rhys_factor": {"HSE06": 20.0, "DD-r²SCAN": 21.0, "HISS": 22.0, "r²SCAN": 20.0}}, {"charge": -4, "net_spin_μB": 0, "structure_in_HSE06": "One Si lies between the sites, with 4 Si at 2.29 to 2.39 Å and 5 N at 2.72 to 2.95 Å. Of the host's other atoms, these have drawn together: Si–N from 3.11 to 1.83 Å.", "relaxation_energy_eV": {"HSE06": 1.0, "DD-r²SCAN": 1.06, "HISS": 1.07, "r²SCAN": 0.99}, "phonon_energy_meV": {"HSE06": 47, "DD-r²SCAN": 48, "HISS": 48, "r²SCAN": 48}, "Huang_Rhys_factor": {"HSE06": 18.0, "DD-r²SCAN": 19.0, "HISS": 20.0, "r²SCAN": 18.0}}], "electron_capture": {"reaction": "Si_i(-3) + e⁻ → Si_i(-4)", "centre": "repulsive", "energy_released_eV": {"HSE06": 0.81, "DD-r²SCAN": 1.3, "HISS": 0.98, "r²SCAN": 0.64}, "barrier_on_the_curves_eV": {"HSE06": 0.01, "DD-r²SCAN": 0.02, "HISS": 0.0, "r²SCAN": 0.03}, "Marcus's_barrier_eV": {"HSE06": 0.01, "DD-r²SCAN": 0.01, "HISS": 0.0, "r²SCAN": 0.03}, "emitted_light_eV": {"DD-r²SCAN": 0.24}, "absorbed_light_that_frees_the_carrier_eV": {"HSE06": 1.86, "DD-r²SCAN": 2.41, "HISS": 2.13, "r²SCAN": 1.64}, "doubts_on_the_cross_section": "A point charge overstates the repulsion of so heavy or weakly screened a carrier.", "direct_multiphonon_cross_section_at_300_K_cm²": {"HSE06": 8.3e-23, "DD-r²SCAN": 8.7e-23, "HISS": 1.2e-22, "r²SCAN": 3.6e-23}, "its_range_among_the_hybrids_in_decades": 0.2, "in_HSE06": {"coupling_eV_per_u½Å": 0.013, "coupling_taken_at": "Si_i(-4)", "Sommerfeld_factor_at_300_K": 1.1e-07, "coefficient_at_300_K_cm³_per_s": 1.1e-15, "cross_section_cm²": {"150 K": "under 1e-24", "450 K": 7.1e-22}, "its_activation_energy_near_300_K_eV": 0.15}}, "hole_capture": {"reaction": "Si_i(-4) + h⁺ → Si_i(-3)", "centre": "attractive", "energy_released_eV": {"HSE06": 4.96, "DD-r²SCAN": 5.65, "HISS": 5.65, "r²SCAN": 4.35}, "barrier_rests_on_an_extended_curve_in": "HSE06, DD-r²SCAN, HISS and r²SCAN", "barrier_on_the_curves_eV": {"HSE06": "over 2.5", "DD-r²SCAN": "over 2.5", "HISS": "over 2.5", "r²SCAN": "over 2.5"}, "Marcus's_barrier_eV": {"HSE06": "over 2.5", "DD-r²SCAN": "over 2.5", "HISS": "over 2.5", "r²SCAN": "over 2.5"}, "emitted_light_eV": {"HSE06": 3.91, "DD-r²SCAN": 4.55, "HISS": 4.49, "r²SCAN": 3.35}, "its_width_at_0_K_eV": {"HSE06": 0.6, "DD-r²SCAN": 0.61, "HISS": 0.63, "r²SCAN": 0.58}, "absorbed_light_that_frees_the_carrier_eV": {"DD-r²SCAN": 6.72}, "doubts_on_the_cross_section": "In HSE06 the capture releases over three times its relaxation energy, where one vibration gives far too little, and other routes usually take over. An attractive centre often captures much faster through its hydrogen-like states.", "direct_multiphonon_cross_section_at_300_K_cm²": {"HSE06": "under 1e-24", "DD-r²SCAN": "under 1e-24", "HISS": "under 1e-24", "r²SCAN": "under 1e-24"}, "in_HSE06": {"coupling_eV_per_u½Å": 0.031, "coupling_taken_at": "Si_i(-3)", "Sommerfeld_factor_at_300_K": 82.0}}, "agreement_between_methods": {"the_level_lies": {"in the gap's upper half": "HSE06, DD-r²SCAN, HISS and r²SCAN"}, "the_lower_barrier_on_the_curves_is": {"the electron's": "HSE06, DD-r²SCAN, HISS and r²SCAN"}, "the_electron's_capture_is": {"not inverted": "HSE06, HISS and r²SCAN", "inverted": "DD-r²SCAN"}, "the_hole's_capture_is": {"inverted": "HSE06, DD-r²SCAN, HISS and r²SCAN"}, "range_of_λ_among_the_hybrids_as_percent_of_its_mean": 8}, "atoms_in_HSE06": {"orbital_that_takes_the_carrier": "By Löwdin's projections at x = 0.5 and one k-point, which can make like atoms differ, it has 48% on Si1 (mostly p), 8% on N1 (mostly p), 7% on Si2 (mostly p) and 7% on N3 (mostly p), and 2% on the half of the atoms that is furthest from the defect.", "bonds_and_near_distances_that_change_most_Å_from_-3_to_-4": ["Si3–Si1 2.652 → 2.388", "Si3–N5 1.735 → 1.835", "Si2–Si1 2.392 → 2.307", "Si2–N4 1.743 → 1.801", "Si4–N1 1.881 → 1.828", "Si3–N2 1.749 → 1.789"], "columns": "atom | place at x = 0, in Å from the defect's middle | move to x = 1, in Å | moments at x = 0 and 1, in μB | Bader charges likewise", "nearest_atoms": ["Si1 | 0.00 0.00 0.00 | -0.06 0.04 0.00 | 0.38 0.00 | -0.17 -0.45", "Si2 | 0.68 -2.29 0.00 | -0.08 0.12 0.00 | 0.12 0.00 | 2.93 2.85", "N1 | -1.09 -2.40 0.01 | -0.08 -0.04 0.00 | 0.09 0.00 | -2.30 -2.34", "Si3 | -2.09 1.63 0.00 | 0.17 -0.10 0.00 | 0.04 0.00 | 3.13 2.98", "N2 | -2.26 0.77 -1.51 | -0.04 -0.04 -0.04 | 0.02 0.00 | -2.38 -2.37", "N3 | -0.69 2.75 0.00 | -0.04 0.16 0.00 | 0.07 0.00 | -2.39 -2.39", "N4 | 0.60 -4.03 0.01 | -0.02 0.06 0.00 | 0.00 0.00 | -2.38 -2.37", "N5 | -3.42 2.75 0.00 | 0.07 -0.06 0.00 | 0.00 0.00 | -2.40 -2.38", "Si4 | -1.12 -4.28 0.01 | -0.01 0.02 0.00 | 0.01 0.00 | 3.17 3.17"]}, "curves_in_HSE06": {"columns": "x | Q in u½Å | the cell's energy in eV above its own minimum, of Si_i(-3) | of Si_i(-4). Brackets mark a point that the curve leaves out, as one charge's electrons are changing their state there or before it, and a dash one that wasn't obtained.", "points": ["-1.70 | -3.20 | 2.604 | (4.917)", "-1.26 | -2.37 | 1.408 | 3.548", "-0.84 | -1.57 | 0.608 | 2.429", "-0.41 | -0.77 | 0.143 | 1.498", "0.00 | 0.00 | 0.000 | 0.796", "0.25 | 0.47 | 0.052 | 0.465", "0.50 | 0.94 | 0.208 | 0.215", "0.75 | 1.41 | 0.470 | 0.056", "1.00 | 1.88 | 0.842 | 0.000", "1.40 | 2.63 | (1.342) | 0.160", "1.76 | 3.32 | – | 0.624", "2.12 | 3.98 | – | 1.424", "2.47 | 4.65 | – | 2.628"]}, "host_crystal": {"primitive_cell_Å": ["0.0000 0.0000 -2.9061", "3.8027 -6.5865 0.0000", "-7.6055 0.0000 0.0000"], "supercell_matrix": [[0, 2, 1], [0, 1, -1], [-4, -1, 0]], "nearest_image_Å": 13.2, "means_over_directions_in_r²SCAN": {"optical_permittivity": 4.02, "static_permittivity": 7.75, "mean_longitudinal_optical_phonon_meV": 130}, "masses_of_one_band_and_valley_in_HSE06": {"electron": {"density_of_states": 0.71, "harmonic_mean": 0.47}, "hole": {"density_of_states": 1.0, "harmonic_mean": 0.96}}}, "notes_on_the_results": {"notes_with_values_in_HSE06_unless_they_name_another_method": ["This Si_i(-3) lies 0.19 eV above the lowest that was found at that charge, and so is metastable. The level between the two charges' lowest states is at 5.15 eV from the valence band's edge.", "In HSE06, DD-r²SCAN, HISS and r²SCAN the charge correction of Si_i(-4) is large or fits poorly, so the level is less sure."]}, "run_times": ["HSE06 relaxation and search for lower electronic states in our DFT code, 3 runs (169 atoms): 19 to 25 s each on one H200.", "HSE06 relaxation and search for lower electronic states in our DFT code (169 atoms): 18 s on one H100.", "HSE06 in our DFT code: both charges' relaxations, the points of both curves, and the searches for lower electronic states (169 atoms): 143 s on one H200.", "HSE06 relaxation of the perfect supercell, and band edges in the primitive cell, in our DFT code (168 atoms): 27 s on one H200.", "HSE06 electron–phonon couplings with the band edges in our DFT code (169 atoms): 96 s on one H100.", "DD-r²SCAN in our DFT code: both charges' relaxations, the points of both curves, and the searches for lower electronic states (169 atoms): 186 s on one H200.", "DD-r²SCAN relaxation of the perfect supercell, and band edges in the primitive cell, in our DFT code (168 atoms): 17 s on one H200.", "HISS in our DFT code: both charges' relaxations, the points of both curves, and the searches for lower electronic states (169 atoms): 151 s on one H200.", "HISS relaxation of the perfect supercell, and band edges in the primitive cell, in our DFT code (168 atoms): 37 s on one H200.", "r²SCAN in our DFT code: both charges' relaxations, the points of both curves, and the searches for lower electronic states (169 atoms): 417 s on 32 vCPUs (AMD EPYC).", "r²SCAN relaxation of the perfect supercell, and band edges in the primitive cell, in our DFT code (168 atoms): 12 s on 32 vCPUs (AMD EPYC)."]}